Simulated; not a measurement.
{"formula": "C2H5N4Cl", "space_group": "P2_1", "property": "refractive index and optical absorption", "method": {"name": "r²SCAN+rVV10 by independent particles, moved to HSE06's gap, without excitons, local fields, phonons or spin–orbit coupling", "program": "dft", "known_error": "In our tests on three crystals of molecules or rare-gas atoms the refractive index was 6 to 9% too high, partly because their relaxed cells are denser than the measured ones."}, "notes": ["Local fields, which are strong in a molecule or a molecular ion, would lower the index most along its bonds, and can halve the birefringence.", "The onsets rest on HSE06's gap, which is too narrow in such crystals, and leave out excitons, which lower a real edge and so take back much of that error, or reverse it. In our two tests, that gap lay 0.3 and 0.4 eV above the measured edge of absorption.", "Coordinates of k are in the reciprocal axes of the conventional cell.", "The remaining notes are on the crystal's structure and ground state.", "In a crystal of molecules, the gap in r²SCAN+rVV10 was typically 35 to 45% narrower than by G₀W₀ in our tests."], "structure": {"cell": {"a": 4.969, "b": 7.049, "c": 7.39, "beta": 90.3}, "sites": [["C", "2a", 0.0472, 0, 0.354], ["C", "2a", 0.0664, 0.8299, 0.2649], ["H", "2a", 0.1771, 0.0647, 0.4535], ["H", "2a", 0.2104, 0.7151, 0.2698], ["H", "2a", 0.2678, 0.7125, 0.6818], ["H", "2a", 0.3164, 0.2446, 0.072], ["H", "2a", 0.333, 0.0865, 0.9013], ["N", "2a", 0.1512, 0.3255, 0.8459], ["N", "2a", 0.1766, 0.5824, 0.7119], ["N", "2a", 0.2127, 0.1827, 0.9672], ["N", "2a", 0.3026, 0.478, 0.8325], ["Cl", "2a", 0.4611, 0.4221, 0.3209]], "relaxed_in": "r²SCAN+rVV10", "starting_structure": "a measured one from the Crystallography Open Database"}, "values": {"refractive_index_at_long_wavelengths": 1.67, "electronic_permittivity": 2.8, "refractive_index_at_589_nm": 1.7, "refractive_index_at_589_nm_by_polarisation": {"at 38° from c": 1.57, "along b": 1.75, "at 39° from a": 1.78}, "birefringence_at_long_wavelengths": 0.196, "birefringence_at_589_nm": 0.211, "abbe_number": 36, "onset_of_direct_absorption_at_1_per_μm_eV": 5.26, "onset_above_band_gap_eV": 0.07, "onset_of_direct_absorption_at_10_per_μm_eV": 5.34, "direct_absorption_at_589_nm_per_μm": 0, "efficiency_of_an_ideal_solar_cell_0.5_μm_thick_by_direct_absorption_percent": 0.0}, "ground_state": {"method": "r²SCAN+rVV10", "program": "dft", "energy_above_hull_meV_per_atom": 339, "magnetic_order": "none"}, "notes_on_the_results": {"notes": ["Every transition is moved up by 1.07 eV, which makes the least direct gap 5.21 eV, as in HSE06. That is also its band gap, to within 0.02 eV.", "The transition across r²SCAN+rVV10's least direct gap, at the zone-boundary point k = (0.5, 0, −0.5), is forbidden or nearly so: its Kane energy 2|p|²/m is under 0.01 eV. The first transition at that point whose mean Kane energy is 1 eV or more lies 1.11 eV higher.", "Some polarisation reaches 1 per μm at 5.25 eV, and at 5.35 eV all of them do, a spread of 0.10 eV. The first polarisation lies along b and the last at 19° from c, 90° apart.", "Up to 12 eV, the mean ε₂, smoothed by 0.1 eV, has 6 peaks, of which the lowest in energy and the most prominent are 1.6 at 5.7 eV, 3.0 at 6.4 eV, 3.2 at 8.2 eV and 2.7 at 9.7 eV.", "The remaining notes are on the crystal's structure and ground state.", "Another structure of this formula, a measured one (COD 4504589) in space group P2_1/c, made of separate Cl and C₂H₅N₄ groups whose atoms are bonded differently, lies 57 meV per atom below the crystal."]}, "run_times": {"this_property": ["HSE06 single point with band energies (24 atoms, 24 k-points, bands at 4 k-points): 15 s on 16 vCPUs (AMD EPYC).", "r²SCAN+rVV10 single point with independent-particle optics (24 atoms, 72 k-points, 36-point k-mesh for the optics, 102 bands, k·p interpolation between the k-points): 18 s on 16 vCPUs (AMD EPYC).", "r²SCAN+rVV10 single point with independent-particle optics (24 atoms, 72 k-points, 1 k-point for the optics, 38 empty bands): 18 s on 16 vCPUs (AMD EPYC).", "Together these used 14 vCPU-minutes."]}}